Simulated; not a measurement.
{"formula": "GeAs", "space_group": "R-3m", "property": "plasma frequency and Fermi velocity", "method": {"name": "r²SCAN+rVV10", "program": "The DFT code and BoltzTraP2 26.3.1", "known_error": "In our tests on 28 metals, its plasma frequencies missed the measured ones by 13% in the median and were mostly too high, most of all in the magnets Fe and FeSn, at 1.7 and 2.6 times the measured."}, "notes": ["BoltzTraP2 interpolated the bands from 598 irreducible k-points. The sums over the Fermi surface are at 300 K, without spin–orbit coupling. The plasma frequency is Drude's, unscreened. All electrons are taken to have one mean free path λ, which isn't calculated. Correlations that make electrons heavier are left out."], "caution": "Some of these results are doubtful; see the notes after them.", "values": {"plasma_frequency_eV": 1.02, "rms_fermi_velocity_1e5_m_per_s": 4.65, "resistivity_times_mean_free_path_1e-16_ohm_m2": 224, "lowest_plasma_frequency_eV": 0.86, "highest_plasma_frequency_eV": 1.29, "resistivity_times_mean_free_path_along_best_axis_1e-16_ohm_m2": 151, "resistivity_times_mean_free_path_along_worst_axis_1e-16_ohm_m2": 296}, "structure": {"cell": {"a": 3.774, "c": 23.415}, "sites": [["Ge", "6c", 0, 0, 0.052], ["As", "6c", 0, 0, 0.2336]], "relaxed_in": "r²SCAN+rVV10", "starting_structure": "a calculated one from the Alexandria database"}, "ground_state": {"method": "r²SCAN+rVV10", "program": "dft", "energy_above_hull_meV_per_atom": 31, "magnetic_order": "none"}, "notes_on_the_results": {"notes": ["The plasma frequency is 0.86 eV in the ab plane and 1.29 along c, with a root mean square of 1.02. On their own k-mesh, these sums have 0.044 states per eV and atom at the Fermi level.", "The resistivity times λ is 296 × 10⁻¹⁶ Ω m² in the ab plane and 151 along c, with a harmonic mean of 224.", "In this method it has few carriers, whose number rests on a slight overlap of the bands, so these figures are only rough.", "The remaining notes are on the crystal's structure and ground state.", "The crystal lies 31 meV per atom above another structure of this formula, one from the Materials Project in space group C2/m."]}, "run_times": {"this_property": ["r²SCAN+rVV10 single point with band energies, 4 runs (4 atoms, 512 k-points): from 12 s (bands at 88 k-points) to 30 s (bands at 320 k-points) on 4 vCPUs (Intel Xeon), summing to 82 s.", "r²SCAN+rVV10 single point with band energies (4 atoms, 512 k-points, bands at 598 k-points): 12 s on 16 vCPUs (Intel Xeon).", "BoltzTraP2, band interpolation and Boltzmann transport, 3 runs (4 atoms, 2 bands): from 3 s (88 irreducible k-points) to 5 s (598 irreducible k-points) on 4 vCPUs (AMD EPYC), summing to 11 s.", "Together these used 9.4 vCPU-minutes."]}}